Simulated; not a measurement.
{"formula": "K2P3", "space_group": "Fmmm", "property": "band gap", "method": {"name": "HSE06, without phonons or spin–orbit coupling, but for the values that name the coupling", "program": "dft", "known_error": "In our tests on 150 semiconductors to which it gave 1 to 4 eV, HSE06 missed the measured gap by 0.3 eV on average, and was up to about 1 eV too narrow in ionic ones."}, "notes": ["Coordinates of k are in the reciprocal axes of the conventional cell."], "values": {"band_gap_eV": 1.28, "gap_type": "direct", "valence_top_at": "zone-boundary point k = (0, 1, 0)", "conduction_bottom_at": "zone-boundary point k = (0, 1, 0)", "least_direct_gap_eV": 1.28, "band_gap_with_spin_orbit_eV": 1.28}, "structure": {"cell": {"a": 8.529, "b": 9.279, "c": 14.135}, "sites": [["K", "8f", 0.25, 0.25, 0.25], ["K", "8h", 0, 0.2275, 0], ["P", "8i", 0, 0, 0.3467], ["P", "16n", 0.2184, 0, 0.4238]], "relaxed_in": "r²SCAN+rVV10", "starting_structure": "a calculated one from the Materials Project"}, "ground_state": {"method": "r²SCAN+rVV10", "program": "dft", "energy_above_hull_meV_per_atom": 0, "band_gap_eV": 0.87, "magnetic_order": "none"}, "notes_on_the_results": {"notes": ["Spin–orbit coupling doesn't change the gap in r²SCAN on this structure, and so is taken not to change HSE06's."]}, "run_times": {"this_property": ["HSE06 single point with band energies (10 atoms, 75 k-points, bands at 4 k-points): 1.7 min on 16 vCPUs (AMD EPYC).", "r²SCAN single point, 2 runs (10 atoms): 6 s (32 k-points) and 12 s (147 k-points) on 4 vCPUs (Intel Xeon).", "r²SCAN single point with band energies, 2 runs (10 atoms, 32 k-points): 14 s (bands at 30 k-points) and 17 s (bands at 61 k-points) on 4 vCPUs (Intel Xeon).", "r²SCAN+SOC single point with band energies (10 atoms, 32 k-points, with a search for the band edges): 74 s on 16 vCPUs (AMD EPYC).", "Together these used 51 vCPU-minutes.", "Of these, the runs added for a study of the band edges with spin–orbit coupling used 23 vCPU-minutes."]}}